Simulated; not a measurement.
{"formula": "SrMg5Bi4", "space_group": "P-3m1", "property": "lattice thermal conductivity", "of": {"temperature_K": 600}, "method": {"name": "the phonons' Boltzmann equation with three-phonon, four-phonon and isotope scattering, and wave-like tunnelling between branches, on forces from r²SCAN+rVV10", "program": "The DFT code, phono3py 4.13 and FourPhonon 1.3, with our own scripts for the force constants", "known_error": "In our tests near 300 K, some in PBEsol, crystals that were too anharmonic for this method or had imaginary modes came out at 0.3 to 4 times the measured value."}, "notes": ["Sr and Mg are ordered here on sites with like surroundings, over which a real sample may mix them at random. The conductivity is the ordered model's. Scattering by disorder is left out, so the disordered alloy's may be several times lower, above all where it mixes unlike masses.", "An element's sites are numbered in the order in which the structure lists them.", "Wavevectors q are in the reciprocal axes of the conventional cell.", "The vibrations are calculated without spin–orbit coupling, which can shift them with such heavy atoms.", "The remaining notes are on the crystal's structure and ground state.", "Without spin–orbit coupling, the gap in r²SCAN+rVV10 of a compound of Pb, Bi or Po can be far wider than the real one, as it is in PbTe and Bi₂Te₃.", "With spin–orbit coupling a gap in r²SCAN+rVV10 is usually too narrow, so it needn't be nearer the real one than the gap without."], "caution": "Some of these results are doubtful; see the notes after them.", "structure": {"cell": {"a": 4.723, "c": 15.323}, "sites": [["Sr", "1a", 0, 0, 0], ["Mg", "1b", 0, 0, 0.5], ["Mg", "2d", "1/3", "2/3", 0.1981], ["Mg", "2d", "1/3", "2/3", 0.6747], ["Bi", "2d", "1/3", "2/3", 0.3935], ["Bi", "2d", "1/3", "2/3", 0.8673]], "relaxed_in": "r²SCAN+rVV10", "starting_structure": "a calculated one, made by putting other elements into a structure from the Materials Project or the Crystallography Open Database and relaxing it with the learned potential PET-OMat"}, "values": {"conductivity_W_per_m_K": null}, "ground_state": {"method": "r²SCAN+rVV10", "program": "dft", "energy_above_hull_meV_per_atom": 4, "magnetic_order": "none"}, "notes_on_the_results": {"notes": ["The conductivity isn't settled, since in displacements as large as thermal motion's at 600 K the cubic forces are 33.6% of the harmonic ones, and we trust force constants of the lattice at rest only up to 30%. The fitted force constants give no imaginary phonon.", "Its phonons' widths are on average 12.2% of their frequencies, where we trust this perturbation theory only up to 8%. Without four-phonon scattering, whose calculated rates are unsure once they are so high, the mean width would be 7.3%. The solution itself came to 0.67 W/(m K), as a mean over directions. That and the figures below may be far off, and count as no values. In our tests, crystals that were too anharmonic mostly came out at 0.4 to 0.9 times their measured conductivities, but CuI at 4 times. The force constants were fitted to the forces in 96 randomly displaced supercells, with Born charges found by perturbation theory with r²SCAN.", "By direction, the solution came to 0.67 W/(m K) in the plane of a and b, and 0.68 along c.", "The heat capacity is 1.38 MJ/(m³ K). In displacements as large as classical thermal motion's, the cubic forces are 34% of the harmonic ones. The strongest bonds set that figure, which says little of a loosely held atom. Over all the modes, most of which carry little heat, the phonons' widths are on average 12.2% of their frequencies, and would be 7.3% without four-phonon scattering. Four-phonon collisions make 25% of the scattering of those that carry the heat.", "Half of the heat is carried by phonons below 38 cm⁻¹, and nine tenths below 80, in a spectrum that reaches 273. Half is carried by free paths of over 4.8 nm, in modes that hold 1.9% of the heat capacity. Half is carried by phonons that are faster than 1.5 km/s, and half by those that live longer than 3.3 ps. These medians follow whichever modes still carry the heat, so more scattering can raise them.", "By frequency, in steps of 20 cm⁻¹ from zero, the shares of the heat are 22, 31, 27, 11, 2, 1, 0, 0, 0 and 2%, with 4% above 200. By branch, counted from the lowest at each wavevector, the first 6 carry 15, 21, 18, 8, 9 and 4%, and the other 24 together 25%.", "These are the 8 modes with the largest shares of the heat on this mesh of 845 wavevectors, each with its number of equivalent wavevectors, its frequency, speed and lifetime, and their joint share: branch 2 at q = (1/13, 0, 1/5), ×6, 15 cm⁻¹, 1.8 km/s, 66 ps, 6.8%; branch 1 at q = (1/13, 0, 1/5), ×6, 14 cm⁻¹, 1.7 km/s, 63 ps, 5.5%; branch 3 at q = (0, 0, 1/5), ×2, 15 cm⁻¹, 3.4 km/s, 54 ps, 5.4%; branch 3 at q = (1/13, 0, 0), ×6, 21 cm⁻¹, 3.3 km/s, 7.5 ps, 3.2%; branch 2 at q = (0, 1/13, 2/5), ×6, 21 cm⁻¹, 1.8 km/s, 35 ps, 2.7%; branch 3 at q = (0, 1/13, 1/5), ×6, 25 cm⁻¹, 3.2 km/s, 6.9 ps, 2.1%; branch 5 at q = (0, 0, 2/5), ×2, 29 cm⁻¹, 3.2 km/s, 18 ps, 1.4%; branch 5 at q = (0, 2/13, 1/5), ×6, 43 cm⁻¹, 2.8 km/s, 6.9 ps, 1.2%. The modes nearest Γ also stand for the longer waves that the mesh misses, so their shares, and those of the lowest frequencies, depend on the mesh. The four-phonon rates are sampled at random, so the lifetime and share of a mode that is scattered mostly that way can be far off.", "It would be 28% higher without four-phonon scattering, the same with one isotope of each element, and the same by relaxation times. Tunnelling between modes gives 23% of it, or 0.16 W/(m K), which is left out of the shares of the heat above. Our own correction for the longest sound waves, which phono3py's mesh samples poorly, gives 7% of the conductivity. In grains of 100 nm, whose walls scatter every phonon, it is 0.58 W/(m K), or 87% as much. That includes 0.16 W/(m K) of tunnelling, which was calculated again with the walls' scattering added to the modes' widths. Of the heat in those grains, tunnelling aside, half is carried below 43 cm⁻¹ and nine tenths below 87, and the lowest three branches carry 46%. With tunnelling, the conductivity within such a grain is 0.60 W/(m K) along a, 0.60 along b and 0.54 along c. Tunnelling isn't calculated again for the mean values without four-phonon scattering and with one isotope of each element, but is held at 0.16 W/(m K).", "By the fitted force constants, the lowest optical mode at Γ is 35 cm⁻¹, moving the atoms mostly perpendicular to c, with 91% of its kinetic energy on Bi (65% on Bi1 and 26% on Bi2); and the lowest mode of the waves that double the cell, at A, is 16 cm⁻¹, moving the atoms mostly perpendicular to c, with 80% of its kinetic energy on Bi (56% on Bi2 and 24% on Bi1) and 12% on Sr. Under 40 cm⁻¹ the fit can be off by tens of cm⁻¹, and can hide a weak instability. A mode can be low because its atoms are heavy, so these shares needn't show which atom is held most loosely.", "At 600 K its phonons are strongly damped. Heat then also shifts their frequencies, which is left out, and can change the value by a third or more.", "A separate calculation of its harmonic spectrum, by frozen waves, found no imaginary mode at its own wavevectors."]}, "run_times": {"this_property": ["Drawing of randomly displaced supercells: 1 s on 4 vCPUs (AMD EPYC).", "r²SCAN+rVV10 single point, 98 runs: from 7 s (40 atoms, 4 k-points) to 38 s (50 atoms, 20 k-points) on 16 vCPUs (AMD EPYC), summing to 19 min.", "r²SCAN+rVV10 single point, 2 runs (30 atoms, 4 k-points): 14 to 15 s each on 4 vCPUs (AMD EPYC).", "r²SCAN DFPT permittivity and Born charges with their ground state (10 atoms, 144 k-points, 864-point k-mesh for the density and further k-points of its own for the field's response): 2.0 min on 16 vCPUs (AMD EPYC).", "phono3py and FourPhonon, phonon Boltzmann transport with three-phonon scattering and randomly sampled four-phonon processes, after a fit of force constants to given forces (10 atoms, 845 three-phonon q-points): 3.4 min on 16 vCPUs (AMD EPYC).", "Together these used 6.5 vCPU-hours."]}}